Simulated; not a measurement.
{"series": "Reduction of M(VI) with 2 × fluoride, at a net charge of 0, to M(V), with a proton for each electron", "what_changes": "the element M", "about": "These values are gathered from the members' own records, and the series may have further members that aren't given here. A pair of members is compared in the methods that have both. The methods disagree on it if two put it in opposite orders, each by more than any stated margin, and it's otherwise too close to tell if one is within that margin. Signs are counted likewise. A percentage is null where the mean size is within the margin. Agreement between methods doesn't show that they're right.", "quantities": [{"quantity": "standard potential against the hydrogen electrode, in V, with 12 outer waters", "methods_and_checks": ["Single points in def2-TZVPD and SMD water, with any CCSD(T) in a local approximation (DLPNO) and near its basis limit, on B3LYP-D4's structures and vibrations of the lowest forms that a learned potential proposed, at 25 °C. Any CCSD(T) has ωB97M-V's outer waters. All methods share their arrangements, which scatter by about 6 kJ/mol a solute, so small differences between members may be chance. Against 76 potentials that were measured, or follow from measured constants, ωB97M-V's values with 12 outer waters were 0.20 V off on average (34% of their mean size), with a mean error of +0.12. The other methods' average misses were: PBE0-D3(BJ) 0.19, r²SCAN-D4 0.31, CCSD(T) 0.08 (on 12). Between like-charged cases that differ only in the ion or the ligand, the 104 changes were off by 35% of their measured mean size, and 96% of the 83 of 0.2 V or more had the right sign. Within one oxidation state, the 46 changes were off by 14% of their measured mean size, and 100% of the 35 of 0.2 V or more had the right sign. The check of ωB97M-V, whose marks were 0.3 V, 50% and 85%, was passed."], "members": [{"member": "Mo", "note": "[MoO₂F₂(H₂O)₂] + H⁺ + e⁻ ⇌ [MoOF₂(OH)(H₂O)₂]. Its record lists a doubt.", "ωB97M-V": 0.45, "PBE0-D3(BJ)": 0.38, "r²SCAN-D4": -0.04}, {"member": "W", "note": "[WO₂F₂(H₂O)₂] + H⁺ + e⁻ ⇌ [WOF₂(OH)(H₂O)₂].", "ωB97M-V": -0.39, "PBE0-D3(BJ)": -0.55, "r²SCAN-D4": -0.84}], "agreement": {"margin": 0.05, "all methods": {"on_each_member's_sign": {"agree": 1, "disagree": 0, "too_close_to_tell": 1}, "on_each_pair's_order": {"agree": 1, "disagree": 0}}, "PBE0-D3(BJ) against ωB97M-V": {"on_each_member's_sign": {"agree": 2, "disagree": 0}, "on_each_pair's_order": {"agree": 1, "disagree": 0}, "mean_difference": -0.115, "mean_absolute_difference_as_percent_of_the_mean_size": 27.4, "mean_absolute_difference_in_changes_between_members_as_percent_of_their_mean_size": 10.7}, "r²SCAN-D4 against ωB97M-V": {"on_each_member's_sign": {"agree": 1, "disagree": 0, "too_close_to_tell": 1}, "on_each_pair's_order": {"agree": 1, "disagree": 0}, "mean_difference": -0.47, "mean_absolute_difference_as_percent_of_the_mean_size": 111.9, "mean_absolute_difference_in_changes_between_members_as_percent_of_their_mean_size": 4.8}}}, {"quantity": "standard potential against the hydrogen electrode, in V, with no outer waters", "methods_and_checks": ["Single points in def2-TZVPD and SMD water, with any CCSD(T) in a local approximation (DLPNO) and near its basis limit, on B3LYP-D4's structures and vibrations of the lowest forms that a learned potential proposed, at 25 °C. Each species' form was chosen by ωB97M-V, allowing for outer waters, and so needn't be its lowest without them, or in another method. Against 76 potentials that were measured, or follow from measured constants, ωB97M-V's values with no outer waters were 0.47 V off on average (83% of their mean size), with a mean error of +0.43. The other methods' average misses were: PBE0-D3(BJ) 0.36, r²SCAN-D4 0.27, LC-ωPBE-D3(BJ) 0.44, CCSD(T) 0.29 (on 12). Between like-charged cases that differ only in the ion or the ligand, the 104 changes were off by 29% of their measured mean size, and 99% of the 83 of 0.2 V or more had the right sign. Within one oxidation state, the 46 changes were off by 18% of their measured mean size, and 100% of the 35 of 0.2 V or more had the right sign. The check of ωB97M-V, whose marks were 0.3 V, 50% and 85%, was missed."], "members": [{"member": "Mo", "note": "[MoO₂F₂(H₂O)₂] + H⁺ + e⁻ ⇌ [MoOF₂(OH)(H₂O)₂]. Its record lists a doubt.", "ωB97M-V": 0.23, "PBE0-D3(BJ)": 0.09, "r²SCAN-D4": -0.28, "LC-ωPBE-D3(BJ)": 0.31}, {"member": "W", "note": "[WO₂F₂(H₂O)₂] + H⁺ + e⁻ ⇌ [WOF₂(OH)(H₂O)₂].", "ωB97M-V": -0.43, "PBE0-D3(BJ)": -0.54, "r²SCAN-D4": -0.84, "LC-ωPBE-D3(BJ)": -0.35}], "agreement": {"margin": 0.05, "all methods": {"on_each_member's_sign": {"agree": 1, "disagree": 1}, "on_each_pair's_order": {"agree": 1, "disagree": 0}}, "PBE0-D3(BJ) against ωB97M-V": {"on_each_member's_sign": {"agree": 2, "disagree": 0}, "on_each_pair's_order": {"agree": 1, "disagree": 0}, "mean_difference": -0.125, "mean_absolute_difference_as_percent_of_the_mean_size": 37.9, "mean_absolute_difference_in_changes_between_members_as_percent_of_their_mean_size": 4.5}, "r²SCAN-D4 against ωB97M-V": {"on_each_member's_sign": {"agree": 1, "disagree": 1}, "on_each_pair's_order": {"agree": 1, "disagree": 0}, "mean_difference": -0.46, "mean_absolute_difference_as_percent_of_the_mean_size": 139.4, "mean_absolute_difference_in_changes_between_members_as_percent_of_their_mean_size": 15.2}, "LC-ωPBE-D3(BJ) against ωB97M-V": {"on_each_member's_sign": {"agree": 2, "disagree": 0}, "on_each_pair's_order": {"agree": 1, "disagree": 0}, "mean_difference": 0.08, "mean_absolute_difference_as_percent_of_the_mean_size": 24.2, "mean_absolute_difference_in_changes_between_members_as_percent_of_their_mean_size": 0.0}}}]}